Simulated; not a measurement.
{"formula": "PbCrPuO6", "space_group": "P-31c", "property": "electric field gradients and quadrupole couplings", "method": {"name": "r²SCAN+U (U = 1 eV on Cr and 1 eV on Pu)", "program": "dft", "known_error": "In our tests on 74 crystals, none a known magnet or with a U, 83 quadrupole couplings lay typically 10% from the measured ones, but small ones can be far off, and in four salts with nearly degenerate d orbitals Fe's Mössbauer splittings were mostly 1.6 to 3 times too large."}, "notes": ["The gradients are for atoms at rest. Vzz is the tensor's principal value of largest size. A coupling is the size of eQVzz/h, for the isotope's tabulated quadrupole moment Q (Stone, IAEA, INDC(NDS)-0833, 2021).", "Spin–orbit coupling is left out, which can move the gradients at and beside Pb and Pu. In our tests it moved some heavy elements' by next to nothing, and Bi's in Bi₂Se₃ by over half.", "We haven't compared a gradient at Pb with measurement, so the known error doesn't cover it.", "The gradients are those of the magnetic state, whose order, uneven filling of the orbitals or slight distortion can give a site a gradient or an asymmetry that the structure's symmetry forbids. Where it makes a site's atoms differ, the largest is given. An NQR line leaves out the hyperfine field of that order, which would split it.", "The remaining notes are on the crystal's structure and ground state.", "In our tests on oxides, the gap in r²SCAN with a U missed measured ones by 0.5 eV on average, and was about as often too wide as too narrow.", "With spin–orbit coupling a gap in r²SCAN+U is usually too narrow, so it needn't be nearer the real one than the gap without.", "r²SCAN+U can choose the wrong magnetic order, or give one to a crystal that really has none."], "caution": "The crystal's structure or ground state is in some doubt; see the notes after the results.", "structure": {"cell": {"a": 5.284, "c": 10.749}, "sites": [["Pb", "2b", 0, 0, 0], ["Cr", "2c", "1/3", "2/3", 0.25], ["Pu", "2d", "2/3", "1/3", 0.25], ["O", "12i", 0.0062, 0.3712, 0.1492]], "relaxed_in": "r²SCAN+U (U = 1 eV on Cr and 1 eV on Pu)", "starting_structure": "a calculated one from the Alexandria database"}, "values": {"sites": {"Pb": {"Vzz_1e21_V_per_m2": -9.85, "asymmetry": 0.0}, "Cr": {"Vzz_1e21_V_per_m2": -0.49, "asymmetry": 0.0, "isotope": "53Cr", "quadrupole_coupling_size_MHz": 1.79, "highest_NQR_line_MHz": 0.897}, "Pu": {"Vzz_1e21_V_per_m2": null}, "O": {"Vzz_1e21_V_per_m2": -4.8, "asymmetry": 0.61, "Vzz_axis": "at 87° to its shortest bond (to Cr)", "isotope": "17O", "quadrupole_coupling_size_MHz": 2.97, "highest_NQR_line_MHz": 0.838}}}, "ground_state": {"method": "r²SCAN+U", "program": "dft", "energy_above_hull_meV_per_atom": 248, "magnetic_order": "ferromagnetic", "kind_of_order_is_decided_in_this_method": false}, "notes_on_the_results": {"notes": ["In 10²¹ V/m², Vzz comes out as +21.4 (asymmetry 0.00) at Pu. That isn't given as a value, since the f shell may be partly filled, and this calculation can't be relied on for which of its orbitals are filled.", "By Löwdin's projections, O's p orbital along the axis of Vzz holds 1.66 electrons, and the two across it 1.54 each on average. These counts move charge from anions to cations, so they compare only between sites with like neighbours, and to about 0.03 electron. In our tests an imbalance of under 0.2 electron followed the gradient poorly.", "The remaining notes are on the crystal's structure and ground state.", "The ground state's moments on plutonium are the spins alone, without the orbital moments that spin–orbit coupling brings. The real moments on plutonium, and their order, may be quite different, or they may vanish.", "The magnetic order is undecided, since the lowest states are too close to rank with confidence.", "The gap depends on the order: in r²SCAN+U and on the same k-points, another state, with opposed spins and no net moment, has a gap that is 0.09 eV wider.", "The electrons with a U may settle in several states, and this is the lowest that a search found in this cell."]}, "run_times": {"this_property": ["r²SCAN+U single point with electric field gradients (18 atoms, 192 k-points, spin-polarised): 35 s on 16 vCPUs (Intel Xeon).", "r²SCAN+U single point (18 atoms, 192 k-points, spin-polarised): 34 s on 16 vCPUs (Intel Xeon).", "Together these used 18 vCPU-minutes."]}}